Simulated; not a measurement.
{"formula": "Y3CuGa2Al3", "space_group": "P-62m", "property": "optical response and colour of a metal", "method": {"name": "r²SCAN", "program": "dft", "known_error": "In our tests on 21 metals, its reflectance near 633 nm missed the measured one by 4 percentage points in the median, but by 19 to 28 in copper, TiN and AuAl₂, and in an earlier test by 38 in VN."}, "notes": ["The spectrum is that of independent particles, without local fields or spin–orbit coupling. The free electrons' damping isn't calculated, but taken as 0.1 eV. The transitions between bands are smeared by 0.1 eV, and their lifetimes, which would smooth peaks and dips, are left out.", "A reflectance is a flat surface's at normal incidence, and the colour is that of its mirror reflection in daylight. They and ε are means over polarisations. The film is free-standing and has that mean ε, and the sunlight is AM1.5G. The sphere is far smaller than the wavelength, and a value for a range is a mean over photon energy.", "The lowest plasmon is taken as the first energy at which ε₁ rises through zero with an ε₂ under 2, or under 5 if that zero is sharp. The strongest peak of energy loss can lie far higher. Over 8 eV ε₁ often grazes zero, so the plasmon can be many eV wide, and another zero could have counted. Its energy hasn't been tested against measurement."], "values": {"unscreened_plasma_energy_of_free_electrons_eV": 3.32, "least_unscreened_plasma_energy_over_polarisations_eV": 2.81, "polarisation_of_plasmon_and_onset": "across c", "lowest_plasmon_eV": 14.29, "interband_onset_eV": null, "reflectance_percent": {"450 nm": 52, "550 nm": 52, "633 nm": 54, "650 nm": 54}, "permittivity_at_633_nm": {"ε1": 2.3, "ε2": 22}, "interband_ε2": {"0.5 eV": 51, "0.75 eV": 36, "1 eV": 24, "1.25 eV": 28, "1.5 eV": 29, "2 eV": 22, "3 eV": 15, "5 eV": 7.6}, "colour_CIELAB": {"L*": 78, "a*": 3, "b*": 0, "C*": 3}, "sunlight_absorbed_by_an_opaque_piece_percent": 44, "daylight_through_a_10_nm_film_percent": 22, "width_of_hyperbolic_range_eV": 0.0, "absorption_of_a_small_sphere_in_water_um2_per_um3": {"400 to 700 nm": 14, "700 to 1350 nm": 4.9}, "mean_interband_ε2_from_800_to_2500_nm": 32}, "structure": {"cell": {"a": 6.952, "c": 4.249}, "sites": [["Y", "3f", 0.4105, 0, 0], ["Cu", "1a", 0, 0, 0], ["Ga", "2d", "1/3", "2/3", 0.5], ["Al", "3g", 0.7658, 0, 0.5]], "relaxed_in": "r²SCAN", "starting_structure": "a guess, made by putting other elements into another crystal's structure, and relaxing or resizing it with learned potentials"}, "ground_state": {"method": "r²SCAN", "program": "dft", "energy_above_hull_meV_per_atom": 0, "magnetic_order": "none"}, "notes_on_the_results": {"notes": ["The free electrons' plasma energy is 3.32 eV (3.5 across c and 2.8 along c). The plasmon is given for light polarised across c, where the crystal conducts best. That polarisation's ε₁ first rises through zero at 0.87 eV, but with an ε₂ of 27 that is too damped to count as a plasmon. The lowest zero that is sharp, or has little loss, is the plasmon at 14.29 eV.", "For light polarised across c, the ε₂ of the transitions between bands is already over 1 at 0.3 eV, the lowest energy that is looked at, so no onset is given. A clear window, in which it stays under 1 just above the plasmon, is looked for only where the plasmon lies under 5 eV.", "At 633 nm, by axis, ε is 4.3 + 23i across c and −1.9 + 20i along c.", "The absorption of a small sphere of it in water has no strong, clear peak between 0.5 and 5 eV, but rises to 72 μm² per μm³ by 5 eV. The sphere's plasmon needs ε₁ near −3.5 and a small ε₂.", "From 2.51 eV to 4.05 eV, ε₁ is negative for one polarisation and positive for another, and that is the widest of several such stretches. But to count as hyperbolic it has to be larger in size than ε₂ in both, and no such range is 0.05 eV wide. Within that stretch it comes nearest at 3.39 eV, where ε is −4.5 + 14i across c and 4.8 + 14i along c."]}, "run_times": {"this_property": ["r²SCAN single point with independent-particle optics (9 atoms, 490 k-points, 112 bands, k·p interpolation between the k-points): 75 s on 4 vCPUs (AMD EPYC)."]}}